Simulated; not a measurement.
{"formula": "NaB3H8", "space_group": "Pmn2_1", "property": "electric field gradients and quadrupole couplings", "method": {"name": "r²SCAN+rVV10", "program": "dft", "known_error": "In our tests on 74 crystals, 83 quadrupole couplings of various elements lay typically 10% from the measured ones, and within 25% four times in five, though small ones can be far off."}, "notes": ["The gradients are for atoms at rest. Vzz is the tensor's principal value of largest size. A coupling is the size of eQVzz/h, for the isotope's tabulated quadrupole moment Q (Stone, IAEA, INDC(NDS)-0833, 2021). A site's number counts its element's sites in the structure's order.", "Our tests had no ²H.", "The remaining notes are on the crystal's structure and ground state.", "The gap in r²SCAN+rVV10 is typically 20 to 30% too narrow, by our tests."], "caution": "Some of these results are doubtful; see the notes after them.", "structure": {"cell": {"a": 7.587, "b": 5.768, "c": 4.394}, "sites": [["Na", "2a", 0, 0.0698, 0], ["B", "2a", 0, 0.496, 0.3828], ["B", "4b", 0.117, 0.7478, 0.5036], ["H", "2a", 0, 0.3206, 0.5338], ["H", "2a", 0, 0.4669, 0.1116], ["H", "4b", 0.1747, 0.7689, 0.7575], ["H", "4b", 0.1806, 0.5525, 0.4315], ["H", "4b", 0.1845, 0.8719, 0.3156]], "relaxed_in": "r²SCAN+rVV10", "starting_structure": "a measured one from the Crystallography Open Database"}, "values": {"sites": {"Na": {"Vzz_1e21_V_per_m2": -0.24, "asymmetry": 0.32, "isotope": "23Na", "quadrupole_coupling_size_MHz": 0.605, "highest_NQR_line_MHz": 0.308}, "B1": {"Vzz_1e21_V_per_m2": 1.86, "asymmetry": 0.71, "Vzz_axis": "along a", "isotope": "11B", "quadrupole_coupling_size_MHz": 1.83, "highest_NQR_line_MHz": 0.987}, "B2": {"Vzz_1e21_V_per_m2": 1.05, "asymmetry": 0.33, "Vzz_axis": "at 72° to the line to its nearest atom, an H", "isotope": "11B", "quadrupole_coupling_size_MHz": 1.03, "highest_NQR_line_MHz": 0.525}, "H1": {"Vzz_1e21_V_per_m2": 1.96, "asymmetry": 0.01, "isotope": "2H", "quadrupole_coupling_size_MHz": 0.136, "highest_NQR_line_MHz": 0.102}, "H2": {"Vzz_1e21_V_per_m2": 1.9, "asymmetry": 0.04, "isotope": "2H", "quadrupole_coupling_size_MHz": 0.131, "highest_NQR_line_MHz": 0.1}, "H3": {"Vzz_1e21_V_per_m2": 1.9, "asymmetry": 0.03, "isotope": "2H", "quadrupole_coupling_size_MHz": 0.131, "highest_NQR_line_MHz": 0.1}, "H4": {"Vzz_1e21_V_per_m2": 1.17, "asymmetry": 0.91, "isotope": "2H", "quadrupole_coupling_size_MHz": 0.081, "highest_NQR_line_MHz": 0.079}, "H5": {"Vzz_1e21_V_per_m2": 1.92, "asymmetry": 0.09, "isotope": "2H", "quadrupole_coupling_size_MHz": 0.132, "highest_NQR_line_MHz": 0.102}}}, "ground_state": {"method": "r²SCAN+rVV10", "program": "dft", "energy_above_hull_meV_per_atom": 56, "magnetic_order": "none"}, "notes_on_the_results": {"notes": ["By Löwdin's projections, B1's p orbital along the axis of Vzz holds 0.64 electrons, and the two across it 0.92 each on average; B2's p orbital along the axis of Vzz holds 0.78 electrons, and the two across it 0.95 each on average. These counts move charge from anions to cations, so they compare only between sites with like neighbours, and to about 0.03 electron. In our tests such counts followed large changes of a gradient, but not always those of about 10%.", "Where the asymmetry is near 1, Vzz's sign and axis say little.", "The remaining notes are on the crystal's structure and ground state.", "Its volume ends 8% smaller than in the measured structure from which it began, which is beyond the usual error."]}, "run_times": {"this_property": ["r²SCAN+rVV10 single point with electric field gradients (24 atoms, 200 k-points): 5 s on 16 vCPUs (AMD EPYC).", "r²SCAN+rVV10 single point (24 atoms, 200 k-points): 7 s on 16 vCPUs (AMD EPYC).", "Together these used 3.2 vCPU-minutes."]}}